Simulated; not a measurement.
{"formula": "Rb2Pd3Se4", "space_group": "Fddd", "property": "point defect", "of": {"defect": "interstitial Pd"}, "method": {"name": "HSE06 supercell at one k-point, with the atoms held where r²SCAN+rVV10 left them after a search in PBEsol, and corrected for its size", "program": "VASP 6.6.1, with our DFT code for the band gap and the permittivities, and pydefect 0.10.1 for the correction"}, "notes": ["Charges from +4 to 0 were calculated, in a supercell of 54 atoms whose images lie 11.0 Å apart. There, at one mean-value k-point, away from Γ, VASP relaxed nine defect structures with PBEsol, and then, with r²SCAN+rVV10, the best at each charge that the defect held. A relaxation stops, often at its first step in the second functional, once it is predicted to gain under 4 meV more in the first or 8 meV in the second, and that gain is counted. One that runs out of steps may have up to 50 meV left. The size correction (after Kumagai and Oba) uses a static permittivity of 8.7 to 10.7 by axis.", "Each charge's spin was chosen at a k-point that splits degenerate levels, and in PBEsol unless another came close there, so a higher one may be the true one. Only its likeliest places were calculated, so a lower one may have been missed. Only the nearest neighbours are listed, so longer bonds may be left out."], "caution": "Some of these results are doubtful; see the notes after them.", "values": {"host_band_gap_eV": 1.63, "stable_charges": [1, 0], "further_charges_may_be_stable": true, "transition_levels": [{"charges": "+1/0", "above_valence_band_eV": 0.54, "below_conduction_band_eV": 1.09}]}, "structure": {"origin_choice": 2, "cell": {"a": 6.36, "b": 11.051, "c": 26.861}, "sites": [["Rb", "16g", 0.125, 0.125, 0.5502], ["Pd", "8a", 0.125, 0.125, 0.125], ["Pd", "16g", 0.125, 0.125, 0.3746], ["Se", "32h", 0.1217, 0.2914, 0.0637]], "relaxed_in": "r²SCAN+rVV10", "starting_structure": "a calculated one from the Materials Project"}, "ground_state": {"method": "r²SCAN+rVV10", "program": "our DFT code", "energy_above_hull_meV_per_atom": 0, "magnetic_order": "none"}, "notes_on_the_results": {"notes": ["VASP then ran HSE06 on three of the defect's structures and on the perfect cell, with the atoms held. Those are the states that were stable in r²SCAN or might become so, with any other spin that lay lowest in PBEsol but that neither of the two could hold, and the hybrid hasn't tested any other charge. The valence-band top is the perfect cell's highest level, moved by r²SCAN's step from its k-point to the true top, and the gap of 1.6 eV is HSE06's by our DFT code.", "A carrier is widely spread in the hybrid. In so small a cell its exchange with itself and the size correction then make its level too deep, so that isn't settled.", "A charge of +2 isn't counted, since its last carriers are probably the band's own, which only so small a cell holds near the defect.", "As the Fermi level rises through the gap, the defect's charge seems to go from +2 to +1, then 0. (+2/+1) isn't settled, and came out 0.04 eV above the valence-band top and 1.59 eV below the conduction-band bottom. (+1/0) lies 0.54 eV above the valence-band top and 1.09 eV below the conduction-band bottom. No negative state was found to be stable in the gap.", "Counting from the valence-band top, the study from r²SCAN+rVV10's energies, in the same gap, has (+1/0) at 0.18 eV.", "At a charge of +2, it has 4 Se at 2.52 Å. At a charge of +1, with one unpaired electron and 45% of the atoms' spin on one Pd, it has 4 Se at 2.54 Å. At a charge of 0, it has 4 Se at 2.53 to 2.56 Å.", "At a charge of +2 a carrier has a wide orbital, which in so small a cell gains up to 0.09 eV too much by exchange with itself, so it may be bound that much less.", "Where Pd has a partly filled d or f shell, its levels are less sure, since its structures and spins come from semilocal functionals, and a hybrid too can misplace such a shell. This method has missed carriers that trap themselves on low-spin Co in its oxides, so it may miss one on Pd here, and a level near a band edge may in truth be deeper. No run was made at a negative charge, since the search stops where PBEsol shows no level of the defect's own for more electrons, so such a state isn't ruled out. That near the valence-band top, and at so high a charge, (+2/+1) may not lie in the gap at all, given the error of the correction for the cell's size. Not every starting structure settled in the search for a distortion that traps an electron at a charge of +2, so a lower state at a charge of +1 may have been missed.", "The remaining notes are on the crystal's structure and ground state.", "At its size, the gap in r²SCAN+rVV10 is typically 20 to 40% too narrow, by our tests, and can be under half the real one."], "on_the_method": {"known_error": "This sort of defect wasn't checked systematically, but donors' levels deeper than 0.1 eV were 0.3 eV from measured ones on average, and anion vacancies' 0.5 eV."}}, "run_times": {"this_property": ["Our DFT code, r²SCAN single point, 2 runs (18 atoms): 17 s (20 k-points) and 32 s (96 k-points) on 4 vCPUs (AMD EPYC).", "Our DFT code, r²SCAN single point with band energies, 3 runs (18 atoms, 20 k-points): from 12 s (bands at 34 k-points) to 15 s (bands at 43 k-points) on 16 vCPUs (AMD EPYC), summing to 40 s.", "Our DFT code, HSE06 single point with band energies (18 atoms, 50 k-points, bands at 4 k-points): 5.9 min on 32 vCPUs (AMD EPYC).", "Our DFT code, r²SCAN single point with band energies (18 atoms, 75 k-points, bands at 4 k-points): 14 s on 4 vCPUs (AMD EPYC).", "Our DFT code, r²SCAN DFPT Γ-point phonons, permittivity and Born charges with their ground state (18 atoms, 75 k-points, further k-points of its own for the field's response): 2.0 min on 16 vCPUs (AMD EPYC).", "pydefect, finite-size charge corrections, 11 runs: 2 to 3 s each on 4 vCPUs (AMD EPYC), summing to 24 s.", "Its runs, timed or not, include those on the perfect crystal, and the semilocal search for the defect's structures."]}}